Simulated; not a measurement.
{"formula": "BN", "space_group": "F-43m", "property": "a dopant's or impurity's charge states, levels and formation energy", "of": {"defect": "interstitial Na"}, "series": ["Guests between the atoms in BN (F-43m)", "Na between the atoms in different crystals"], "results": {"r²SCAN": {"method": {"name": "r²SCAN supercell at one k-point, searched from several starting structures in PBEsol, with more supplied afterwards, corrected for its size, and set against HSE06's band edges, with the energies of the states that are stable or nearly so from a larger supercell of 280 atoms", "program": "VASP 6.6.1 for the supercells and the alignment of the band edges, and our DFT code for the host's permittivities, gap in HSE06 and competing phases, with our own scripts for the search, the relaxations and the size correction", "known_error": "As it's run here, against 10 measured levels of interstitials (all in Si or Ge), this method was 0.08 eV off on average, or 7% of the gap (18% at worst), where guessing mid-gap is 27% off. Any that it didn't find in the gap (2) count as at its edge. That passed our mark. The tests of the method as it's run here weren't blind: the calculation, and our rules for which values count, were refined after results on those cases had been seen, though nothing was fitted to them. Formation energies were checked only for 8 interstitial 3d metals in Si, and were 0.43 eV (16%) from measured ones on average, and mostly too low.", "formation_energies": "They are VASP's, all lowered by 0.13 eV, which is our DFT code's difference from it on single points at a charge of +1, each with its own elements. That is because VASP's PAW files here are lighter."}, "values": {"host_band_gap_in_HSE06_eV": 5.79, "stable_charges": [1], "further_charges_may_be_stable": true, "transition_levels": [], "formation_energy_with_fermi_level_at_valence_band_top_eV": {"+1": 10.52}, "formation_energy_with_fermi_level_in_mid_gap_eV": 13.42, "growth_for_these_energies": {"favours_the_defect": "most", "chemical_potentials_from_elements_at_0_K_eV": {"Na": 0.0}, "in_equilibrium_with": ["elemental Na"]}}, "bader_charges": {"method": "Bader's partition of r²SCAN's density in our DFT code, on VASP's structures and spins, in units of e. They are usually much smaller than formal charges.", "doubt": "For this defect, or for many in silicon, our DFT code warned of the partition, or left some electrons in basins without a nucleus. So all these charges may be far off.", "by_the_cell's_charge": {"+1": {"guest": 0.75, "nearest_neighbours": [{"element": "B", "count": 4, "mean_charge": 2.17, "in_the_perfect_crystal": 2.26}, {"element": "N", "count": 6, "mean_charge": -2.19, "in_the_perfect_crystal": -2.26}]}, "−2": {"guest": 0.8, "nearest_neighbours": [{"element": "N", "count": 4, "mean_charge": -2.29, "in_the_perfect_crystal": -2.26}]}}}, "second_code": {"method": "Our DFT code repeated the stable states in r²SCAN as single points on VASP's structures and spins, with its own PAW files and its own energies of the elements. It then searched each for a lower electronic state, with the spin free and the atoms held. The structures, the band edges, any change in a larger supercell and any hydrogen-like estimate are taken from the first calculation, so those aren't checked.", "formation_energy_from_the_elements_in_mid_gap": {"VASP_eV": 13.55, "dft_eV": 13.42, "difference_as_percent": -1.0}, "search_by_charge": {"+1": "It found no state more than 0.05 eV lower.", "−2": "It found no state more than 0.05 eV lower."}}}, "HSE06": {"method": {"name": "HSE06 supercell at one k-point, with the atoms relaxed from where r²SCAN left them after a search in PBEsol, and from the structures that were supplied afterwards, and corrected for its size, with r²SCAN's changes of energy in a larger supercell of 280 atoms", "program": "Our DFT code, after the semilocal runs in VASP 6.6.1, with our own scripts for the search, the relaxations and the size correction", "known_error": "As it's run here, against 9 measured levels of interstitials (all in Si or Ge), this method was 0.13 eV off on average, or 12% of the gap (28% at worst), where guessing mid-gap is 26% off. Any that it didn't find in the gap (2) count as at its edge. That missed our pass mark, since it lacked over a fifth of the levels. It gave no value for 1 more. The tests of the method as it's run here weren't blind: the calculation, and our rules for which values count, were refined after results on those cases had been seen, though nothing was fitted to them."}, "values": {"host_band_gap_eV": 5.79, "stable_charges": [1], "further_charges_may_be_stable": true, "transition_levels": []}}, "DD-RSH-CAM": {"method": {"name": "DD-RSH-CAM supercell at one k-point, with the atoms relaxed from where r²SCAN left them after a search in PBEsol, and from the structures that were supplied afterwards, and corrected for its size, with r²SCAN's changes of energy in a larger supercell of 280 atoms", "program": "Our DFT code, after the semilocal runs in VASP 6.6.1, with our own scripts for the search, the relaxations and the size correction", "known_error": "As it's run here, against 9 measured levels of interstitials (all in Si or Ge), this method was 0.23 eV off on average, or 20% of the gap (54% at worst), and mostly too high, where guessing mid-gap is 26% off. Any that it didn't find in the gap (2) count as at its edge. That missed our pass mark, since it lacked over a fifth of the levels. It gave no value for 1 more. The tests of the method as it's run here weren't blind: the calculation, and our rules for which values count, were refined after results on those cases had been seen, though nothing was fitted to them."}, "values": {"host_band_gap_eV": 6.54, "stable_charges": [1], "further_charges_may_be_stable": true, "transition_levels": []}}}, "agreement": "The functionals r²SCAN, HSE06 and DD-RSH-CAM agree that this defect can turn positive (a donor level), and that it is stable at a charge of +1. A level counts here however deep it is, and needn't dope the crystal. Further charges may be stable in each. These results aren't independent: they share the structures that were supplied, the hybrids otherwise start from r²SCAN's structures and spins, or from each other's, and try no other charge, and r²SCAN takes HSE06's band edges.", "formation_energy_from_the_elements_in_mid_gap": {"about": "The guest comes from its element at 0 K, and any atom that it replaces returns to its own, so no compound limits their chemical potentials. The Fermi level is in the middle of HSE06's gap, and each method has its own lowest charge there. The elements have r²SCAN's structures and magnetic orders in each method, but for weak moments and moves worth under 0.05 eV, and any change that r²SCAN found in a larger supercell is added in each. Unless it's noted otherwise, the r²SCAN and rev-vdW-DF2 values are VASP's, shifted by our DFT code's difference from it on single points in r²SCAN. The HSE06 value comes from the same code and supercells as its levels, with no dispersion forces. The rev-vdW-DF2 value comes from single points in VASP on r²SCAN's structures and spins, at each charge within 0.5 eV of the lowest in r²SCAN. HSE06's and rev-vdW-DF2's formation energies haven't been checked against measurements.", "r²SCAN": {"program": "VASP, shifted towards our DFT code", "charge": 1, "energy_eV": 13.42}, "HSE06": {"program": "our DFT code", "charge": 1, "energy_eV": 13.63, "by_charge_with_fermi_level_at_valence_band_top_eV": {"+1": 10.73}}, "rev-vdW-DF2": {"program": "VASP, shifted towards our DFT code", "charge": 1, "energy_eV": 13.49}, "agreement": {"on_the_sign": "they agree", "spread_eV": 0.21, "spread_as_percent_of_the_mean_size": 2}}, "explaining_quantities": {"about": "These are for the first supercell, and the charges that came out stable, except those whose energy is only an estimate. Each functional relaxes from the last one's structure, and stops once it's predicted to gain under 8 meV more (16 in r²SCAN, after its first step), so distances may be a few hundredths of an Å off its own minimum, or still the last one's. One k-point can split bonds that should be equal, by as much as 6% for a soft centre in a narrow gap, and so a splitting of that size doesn't show a real distortion. A guest's move off its site may be false too. Orbitals are Kohn–Sham ones at the supercell's one k-point, which misses the band edges, and count from that functional's own valence-band top with no correction for the cell's charge, so they aren't transition levels. The nearest atoms needn't all be bonded.", "host_band_edges_on_r²SCAN's_structure_with_the_mean_potentials_aligned": {"r²SCAN": {"valence_band_top_eV": 0.0, "conduction_band_bottom_eV": 4.98}, "HSE06": {"valence_band_top_eV": -0.7, "conduction_band_bottom_eV": 5.09}}, "host_static_permittivity_in_r²SCAN_principal_values": [6.9, 6.9, 6.9], "r²SCAN": {"moments_and_shares": "within VASP's atomic spheres", "by_charge": {"+1": {"nearest_atoms_Å": {"B": [1.78, 1.78, 1.78, 1.78], "N": [1.9, 1.9, 1.9, 1.9, 1.9, 1.9]}, "largest_move_of_a_host_atom_Å": 0.22, "the_cell's_moment_μB": 0, "highest_filled_orbital": {"eV": -0.21, "percent_on_the_guest": 0}, "lowest_empty_orbital": {"eV": 5.49, "percent_on_the_guest": 0}}, "-2": {"is_settled": false, "no_atom_moved_in_this_functional": true, "nearest_atoms_Å": {"N": [1.89, 1.91, 1.94, 1.95]}, "largest_move_of_a_host_atom_Å": 2.6, "the_cell's_moment_μB": 1, "moment_on_the_guest_μB": 0.0, "highest_filled_orbital": {"eV": 2.9, "percent_on_the_guest": 0}, "lowest_empty_orbital": {"eV": 4.4, "percent_on_the_guest": 0}}}}, "HSE06": {"moments_and_shares": "Hirshfeld's and Voronoi's, in our DFT code", "by_charge": {"+1": {"no_atom_moved_in_this_functional": true, "nearest_atoms_Å": {"B": [1.78, 1.78, 1.78, 1.78], "N": [1.9, 1.9, 1.9, 1.9, 1.9, 1.9]}, "largest_move_of_a_host_atom_Å": 0.22, "the_cell's_moment_μB": 0, "highest_filled_orbital": {"eV": -0.24, "percent_on_the_guest": 0}, "lowest_empty_orbital": {"eV": 6.32, "percent_on_the_guest": 0}}, "-1": {"is_settled": false, "nearest_atoms_Å": {"N": [1.89, 1.91, 1.94, 1.94]}, "largest_move_of_a_host_atom_Å": 2.61, "the_cell's_moment_μB": 0, "highest_filled_orbital": {"eV": 1.32, "percent_on_the_guest": 2}, "lowest_empty_orbital": {"eV": 5.5, "percent_on_the_guest": 0}}, "-2": {"is_settled": false, "nearest_atoms_Å": {"N": [1.9, 1.91, 1.95, 1.95]}, "largest_move_of_a_host_atom_Å": 2.6, "the_cell's_moment_μB": 1, "moment_on_the_guest_μB": 0.0, "highest_filled_orbital": {"eV": 2.93, "percent_on_the_guest": 0}, "lowest_empty_orbital": {"eV": 5.35, "percent_on_the_guest": 0}}}}, "DD-RSH-CAM": {"moments_and_shares": "Hirshfeld's and Voronoi's, in our DFT code", "by_charge": {"+1": {"no_atom_moved_in_this_functional": true, "nearest_atoms_Å": {"B": [1.78, 1.78, 1.78, 1.78], "N": [1.9, 1.9, 1.9, 1.9, 1.9, 1.9]}, "largest_move_of_a_host_atom_Å": 0.22, "the_cell's_moment_μB": 0, "highest_filled_orbital": {"eV": -0.26, "percent_on_the_guest": 0}, "lowest_empty_orbital": {"eV": 7.11, "percent_on_the_guest": 0}}, "-1": {"is_settled": false, "nearest_atoms_Å": {"N": [1.88, 1.9, 1.93, 1.93]}, "largest_move_of_a_host_atom_Å": 2.61, "the_cell's_moment_μB": 0, "highest_filled_orbital": {"eV": 1.31, "percent_on_the_guest": 1}, "lowest_empty_orbital": {"eV": 6.35, "percent_on_the_guest": 0}}, "-2": {"is_settled": false, "nearest_atoms_Å": {"N": [1.89, 1.91, 1.94, 1.95]}, "largest_move_of_a_host_atom_Å": 2.6, "the_cell's_moment_μB": 1, "moment_on_the_guest_μB": 0.0, "highest_filled_orbital": {"eV": 2.91, "percent_on_the_guest": 0}, "lowest_empty_orbital": {"eV": 6.31, "percent_on_the_guest": 0}}}}}, "structure": {"host": {"relaxed_in": "r²SCAN", "relaxed_by": "our DFT code", "cell": {"a": 3.61}, "sites": [["B", "4a", 0, 0, 0], ["N", "4c", 0.25, 0.25, 0.25]], "starting_structure": "a measured one from the Crystallography Open Database"}, "defect_in_r²SCAN": {"supercell_vectors_Å": [[-7.219, 0.0, 7.219], [0.0, 7.219, 7.219], [-7.219, 7.219, 0.0]], "the_16_nearest_atoms_from_the_guest_by_charge_Å": {"+1": [["B", -1.03, 1.03, -1.02], ["B", -1.02, -1.03, 1.03], ["B", 1.03, 1.02, 1.03], ["B", 1.03, -1.03, -1.02], ["N", -1.9, 0.0, 0.0], ["N", 0.0, 0.0, -1.9], ["N", 0.0, 1.9, 0.0], ["N", 1.9, 0.0, 0.0], ["N", 0.0, -1.9, 0.0], ["N", 0.0, 0.0, 1.9], ["B", 0.91, 0.91, -2.74], ["B", -0.91, -0.91, -2.74], ["B", -2.74, -0.91, -0.91], ["B", 0.91, 2.74, -0.91], ["B", 2.74, 0.91, -0.91], ["B", -0.91, -2.74, -0.91]], "-2, not settled": [["N", -0.92, -1.17, 1.16], ["N", -0.81, 1.22, -1.23], ["N", 1.27, 1.18, 0.88], ["N", 1.27, -0.88, -1.18], ["B", -1.64, 0.1, 1.74], ["B", -1.64, -1.74, -0.1], ["B", 0.51, -1.68, 1.68], ["B", -1.56, 1.97, -0.21], ["B", -1.57, 0.21, -1.97], ["B", 0.27, 1.95, 1.64], ["B", 0.27, -1.65, -1.95], ["B", 2.08, -1.65, -0.23], ["B", 2.08, 0.22, 1.65], ["N", -2.45, 1.03, 0.74], ["N", -2.45, -0.74, -1.03], ["B", 0.2, 1.97, -1.97]]}}}, "notes": {"on all the methods": ["Charges from +1 to −2 were calculated, in a supercell of 128 atoms whose images lie 10.2 Å apart. There, at one mean-value k-point, away from Γ, VASP relaxed 35 defect structures with PBEsol, and then, with r²SCAN, the best at each charge that the defect held. A relaxation stops, often at its first step in the second functional, once it is predicted to gain under 4 meV more in the first or 8 meV in the second (16 after its first step), and that gain is counted. One that runs out of steps may have up to 50 meV left. The size correction (after Kumagai and Oba) uses a static permittivity of 6.9. Of the structures in PBEsol, 28 began from random places, at charges of +1, 0 and −1. Where PBEsol left other forms near the best there, the lowest few were relaxed in r²SCAN too. That stage found no clearly lower state that is counted. After all that, two more structures were supplied, since other runs of ours suggested a lower state or a further stable charge. At −1 and −2 there were two that we had relaxed from a structure of a separate search of ours for the same defect, in which learned potentials proposed the starting structures and r²SCAN relaxed them in a wider supercell. Each was relaxed in r²SCAN in the first supercell and, if it was sound there, in the larger one, which decides. That lowered r²SCAN's own state by 0.50 eV at −1. At −2 it gave the only state that the defect holds by itself in r²SCAN. This study's search in PBEsol hadn't reached −2. No such find was supplied at other charges, whose changes in the larger supercell stay as they were.", "But for what was supplied, only its likeliest places and some random ones were calculated, so a lower one may have been missed.", "A guest that takes a host atom's site, and leaves that atom between the others, can count as this defect too, but the search often misses such forms. The values aren't compared with those of the two as separate defects, which may cost less.", "At a charge of −1 and −2 the larger supercell changed the energy by far more than is usual, so the two cells may have relaxed to different structures, and the energies and levels there are less sure.", "Only the nearest neighbours are listed, so longer bonds may be left out.", "Every value leaves out spin–orbit coupling, which in r²SCAN hardly changes the host's gap.", "The host was relaxed with its symmetry kept. On a coarser k-mesh that both codes took, VASP's gap with the supercell's PAW files differs from our DFT code's in HSE06 by −0.008 eV (−0.1%), and in DD-RSH-CAM by −0.005 eV (−0.1%).", "DD-RSH-CAM's share of exact exchange comes from the electronic permittivity in r²SCAN, and wasn't made self-consistent. Fitted to the screening in the random-phase approximation on r²SCAN's bands, its inverse range is 1.65 Å⁻¹.", "The search can still miss a lower structure. In 91 settled defects of a random sample, twelve further random starting structures at each charge that they held lowered the least energy at some Fermi level by over 0.1 eV in 11, in r²SCAN's first supercell. The median of those falls was 0.4 eV (17% of the gap), and the largest 1.9 eV. Counting unstable charges too, 27 of 424 states fell by over 0.1 eV. This record's values include no such further random structures.", "To scale any error here, 0.1 eV is 1.7% of this crystal's gap in HSE06. The tests and other runs of ours that the methods' notes cite mostly used earlier builds of the programs."], "on r²SCAN": ["Aligned by the mean electrostatic potential, HSE06's valence-band top lies 0.70 eV below r²SCAN's, and its conduction-band bottom 0.11 eV above r²SCAN's, whose gap is 4.98 eV with the supercell's settings. Unless it is said below, a deep level stays put while those edges move, so its depth changes by that edge's shift.", "With r²SCAN, VASP also relaxed the states that are stable or nearly so in a larger supercell, of 280 atoms whose images lie 13.0 Å apart, and corrected them likewise. That changed their energies by −0.14 eV at +1, −0.27 eV at 0, −0.63 eV at −1 and −0.73 eV at −2. The results include those changes, while the structures and the relaxation that follows a capture are the first cell's. Any other charge takes the change of the nearest one that was repeated. Counting from the valence-band top, the first cell alone gave (+1/−2) at 4.80 eV. Not all of that is settled. A still larger cell might move (+1/−2) and the formation energy by up to as much again, either way.", "At a charge of +1, it has 4 B at 1.78 Å and 6 N at 1.90 Å. At a charge of −2, with one unpaired electron and 53% of the atoms' spin on one N and one B, it has 4 N at 1.89 to 1.95 Å, and one B atom has moved 2.6 Å away from it.", "At a charge of −1 it or the atoms near it can rearrange, but the best such structure that was found misses being stable by 0.06 eV where it comes nearest: it has 4 N at 1.88 to 1.93 Å, and one B atom has moved 2.6 Å away from it.", "The following capture's numbers are only for information, and aren't settled, since the energy of one of its two charges isn't. At a charge of −2 the defect can capture a hole from the valence-band top, which frees 4.54 eV. The atoms then move, by 3.1 amu^½ Å in mass-weighted distance, and give 0.87 eV to phonons, so the emission peaks at 3.67 eV. Of that relaxation, 0.18 eV is the correction for the cell's size, mostly for the ions' polarisation beyond it. The motion and its forces are only those within the cell. By the forces that set off that motion, the phonons' mean energy is 122 meV, and so the Huang–Rhys factor is 7.1. That makes the band 0.77 eV wide at half its height in the cold, and 0.77 eV at 300 K. The two states' parabolas cross 3.9 eV up, which is the classical barrier to capture without light. Any error in HSE06's gap passes into these energies. This capture is at the level (−1/−2), 4.54 eV above the valence-band top and 1.25 eV below the conduction-band bottom. That isn't among the levels above, since the state at a charge of −1 misses being stable by 0.06 eV where it comes nearest. In that state, it has 4 N at 1.88 to 1.93 Å, and one B atom has moved 2.6 Å away from it.", "At a charge of −2 the defect has more electrons than its kind usually holds. The extra electrons may be trapped on the host's atoms beside it, and no run shows whether they would be lower if trapped far away. The study stops at a charge of −2, though the defect may have room for more electrons. So a level may be missing, and the formation energy too high where the Fermi level is high.", "A charge more negative than 0 would be unusual for this defect, and isn't counted. Whether a charge more negative than +1 is stable isn't known, since that turns on an energy that this method can't give.", "These numbers aren't settled, and are only for information. With the Fermi level at the valence-band top, the formation energy came out at 15.30 eV at a charge of 0, 19.79 eV at −1 and 24.34 eV at −2. Counted from the valence-band top, the runs put the level (+1/−2) at 4.61 eV.", "HSE06 often makes so wide a gap too narrow, by a few tenths of an eV or, in the widest, by over 2 eV, so levels may lie further from one edge or both than is given, and one just inside the true gap may be missed. The edges' error also passes into the formation energies of charged states, and of those with a shallow or localised carrier.", "The chemical potentials rest on energies at 0 K in r²SCAN, by our DFT code, of the elements, the host and any competing phases, each relaxed within its symmetry and searched for lower magnetic states in small cells. Those phases were picked from lists of known and predicted crystals by earlier calculations and learned potentials' estimates, so one may have been missed. Unmeasured cells that seem to be only the host with a little of the guest weren't counted.", "At a charge of −2 it has in effect taken one B's site in the first supercell, so the atom without a site is the host's."], "on HSE06": ["Our DFT code then relaxed the perfect cell and five of the defect's structures in HSE06, on the same lattice. The perfect cell's atoms hardly moved. The valence-band top is the perfect cell's highest level, moved by HSE06's step from its k-point to the true top, and the gap of 5.8 eV is HSE06's by our DFT code.", "The study in r²SCAN has these doubts. A charge more negative than 0 would be unusual for this defect, and isn't counted. Whether a charge more negative than +1 is stable isn't known, since that turns on an energy that this method can't give. The hybrid started only from what was supplied, and from that study's structures, so a level beside a charge of −2 isn't settled here either.", "At each structure's end our DFT code searched for a lower electronic state, with the net spin free. The atoms were held in that search, so it can miss a state that is lower only once they have moved. For the states that count it found none more than 0.03 eV lower.", "Last, this hybrid relaxed the defect straight from each supplied structure. At −1 and −2 that gave the state that counts, whose gain on relaxing is from there.", "With r²SCAN, VASP also relaxed the states that are stable or nearly so in a larger supercell, of 280 atoms whose images lie 13.0 Å apart, and corrected them likewise. That changed their energies by −0.14 eV at +1, −0.27 eV at 0, −0.63 eV at −1 and −0.73 eV at −2. HSE06 wasn't run in that cell, and its energies at those charges are given the same changes. A still larger cell might move a level by up to as much again, either way. Any other charge takes the change of the nearest one that was repeated.", "As the Fermi level rises through the gap, the defect's charge seems to go from +1 to −1, then −2. (+1/−1) isn't settled, and came out 4.45 eV above the valence-band top and 1.34 eV below the conduction-band bottom. It takes more than one electron at once (negative U), and there the charge 0 lies 0.30 eV higher. (−1/−2) isn't settled, and came out 4.53 eV above the valence-band top and 1.26 eV below the conduction-band bottom.", "Counting from the valence-band top, the study from r²SCAN's energies, in the same gap, has (+1/−2) at 4.61 eV. Not all of that study's levels are settled.", "At a charge of +1, it has 4 B at 1.78 Å and 6 N at 1.90 Å. At a charge of −1, it has 4 N at 1.89 to 1.94 Å, and one B atom has moved 2.6 Å away from it. At a charge of −2, with one unpaired electron and 37% of the atoms' spin on one N, it has 4 N at 1.90 to 1.95 Å, and one B atom has moved 2.6 Å away from it.", "The defect's own relaxation in HSE06 gained 0.00 eV at +1, 0.01 eV at 0, 0.01 eV at −1 and 0.01 eV at −2.", "The following capture's numbers are only for information, and aren't settled, since one of its two states isn't counted as stable. At a charge of −1 the defect can capture a hole from the valence-band top, which frees 4.15 eV. The atoms then rearrange, by 10.9 amu^½ Å in mass-weighted distance, and give 2.88 eV to phonons, so the emission peaks at 1.27 eV. That relaxation includes its change of −0.13 eV from the first supercell to the larger one in r²SCAN, since that cell changed the two charges' energies unequally. Of the first supercell's 3.01 eV, 0.15 eV is the correction for the cell's size, mostly for the ions' polarisation beyond it. The motion and its forces are only those within the cell. An atom moves by 1.5 Å or more, even to the nearest copy of the final structure. Any error in HSE06's gap passes into these energies. So this capture's relaxation may include a step from one well to another, which one pair of parabolas doesn't describe, and no phonon energy, Huang–Rhys factor, barrier or width is given. This capture is at the level (0/−1), 4.15 eV above the valence-band top and 1.64 eV below the conduction-band bottom. That isn't among the levels above, since the state at a charge of 0 misses being stable by 0.30 eV where it comes nearest. In that state, with one unpaired electron and 34% of the atoms' spin on one B, it has 4 B at 1.79 to 1.88 Å and 6 N at 1.82 to 2.11 Å, and one B atom has moved 0.7 Å away from it.", "At a charge of −1 or −2 the defect has more electrons than its kind usually holds. The extra electrons may be trapped on the host's atoms beside it, and no run shows whether they would be lower if trapped far away. The study stops at a charge of −2, though the defect may have room for more electrons. So a level may be missing where the Fermi level is high.", "HSE06 often makes so wide a gap too narrow, by a few tenths of an eV or, in the widest, by over 2 eV, so levels may lie further from one edge or both than is given, and one just inside the true gap may be missed.", "At a charge of −1 and −2 it has in effect taken one B's site in the first supercell, so the atom without a site is the host's."], "on DD-RSH-CAM": ["Our DFT code then relaxed the perfect cell and five of the defect's structures in DD-RSH-CAM, on the same lattice. The perfect cell's atoms hardly moved. The valence-band top is the perfect cell's highest level, moved by DD-RSH-CAM's step from its k-point to the true top, and the gap of 6.5 eV is DD-RSH-CAM's by our DFT code. DD-RSH-CAM's share of exact exchange falls from 100% at short range to 22% at long range, which is the inverse of the crystal's electronic permittivity, and is half way between at 0.3 Å.", "The study in r²SCAN has these doubts. A charge more negative than 0 would be unusual for this defect, and isn't counted. Whether a charge more negative than +1 is stable isn't known, since that turns on an energy that this method can't give. The hybrid started only from what was supplied, and from that study's structures, so a level beside a charge of −2 isn't settled here either.", "At each structure's end our DFT code searched for a lower electronic state, with the net spin free. The atoms were held in that search, so it can miss a state that is lower only once they have moved. For the states that count it found none more than 0.03 eV lower.", "Last, this hybrid relaxed the defect straight from each supplied structure. At −1 and −2 that gave the state that counts, whose gain on relaxing is from there.", "With r²SCAN, VASP also relaxed the states that are stable or nearly so in a larger supercell, of 280 atoms whose images lie 13.0 Å apart, and corrected them likewise. That changed their energies by −0.14 eV at +1, −0.27 eV at 0, −0.63 eV at −1 and −0.73 eV at −2. DD-RSH-CAM wasn't run in that cell, and its energies at those charges are given the same changes. A still larger cell might move a level by up to as much again, either way. Any other charge takes the change of the nearest one that was repeated.", "As the Fermi level rises through the gap, the defect's charge seems to go from +1 to −1, then −2. (+1/−1) isn't settled, and came out 4.96 eV above the valence-band top and 1.59 eV below the conduction-band bottom. It takes more than one electron at once (negative U), and there the charge 0 lies 0.31 eV higher. (−1/−2) isn't settled, and came out 5.02 eV above the valence-band top and 1.52 eV below the conduction-band bottom.", "Counting from the valence-band top, the study from r²SCAN's energies, in HSE06's gap of 5.8 eV, has (+1/−2) at 4.61 eV. That puts (+1/−2) 1.18 eV below HSE06's conduction-band bottom. Not all of that study's levels are settled.", "At a charge of +1, it has 4 B at 1.78 Å and 6 N at 1.90 Å. At a charge of −1, it has 4 N at 1.88 to 1.93 Å, and one B atom has moved 2.6 Å away from it. At a charge of −2, with one unpaired electron and 39% of the atoms' spin on one N, it has 4 N at 1.89 to 1.95 Å, and one B atom has moved 2.6 Å away from it.", "The defect's own relaxation in DD-RSH-CAM gained 0.00 eV at +1, 0.01 eV at 0, 0.01 eV at −1 and 0.01 eV at −2.", "The following capture's numbers are only for information, and aren't settled, since one of its two states isn't counted as stable. At a charge of −1 the defect can capture a hole from the valence-band top, which frees 4.64 eV. The atoms then rearrange, by 10.9 amu^½ Å in mass-weighted distance, and give 3.02 eV to phonons, so the emission peaks at 1.62 eV. That relaxation includes its change of −0.13 eV from the first supercell to the larger one in r²SCAN, since that cell changed the two charges' energies unequally. Of the first supercell's 3.15 eV, 0.14 eV is the correction for the cell's size, mostly for the ions' polarisation beyond it. The motion and its forces are only those within the cell. An atom moves by 1.5 Å or more, even to the nearest copy of the final structure. Any error in DD-RSH-CAM's gap passes into these energies. So this capture's relaxation may include a step from one well to another, which one pair of parabolas doesn't describe, and no phonon energy, Huang–Rhys factor, barrier or width is given. This capture is at the level (0/−1), 4.64 eV above the valence-band top and 1.90 eV below the conduction-band bottom. That isn't among the levels above, since the state at a charge of 0 misses being stable by 0.31 eV where it comes nearest. In that state, with one unpaired electron and 34% of the atoms' spin on one B, it has 4 B at 1.79 to 1.88 Å and 6 N at 1.82 to 2.11 Å, and one B atom has moved 0.7 Å away from it.", "At a charge of −1 or −2 the defect has more electrons than its kind usually holds. The extra electrons may be trapped on the host's atoms beside it, and no run shows whether they would be lower if trapped far away. The study stops at a charge of −2, though the defect may have room for more electrons. So a level may be missing where the Fermi level is high.", "At a charge of −1 and −2 it has in effect taken one B's site in the first supercell, so the atom without a site is the host's."]}, "run_times": ["HSE06 single point, with a search for lower states, in our DFT code (128 atoms): 197 s on 8 vCPUs (AMD EPYC).", "HSE06 relaxation, with a search for lower states, in our DFT code, 4 runs (128 to 129 atoms): 89 to 636 s each on 8 vCPUs (AMD EPYC, Intel Xeon).", "HSE06 band edges of the host in our DFT code (2 atoms): 5 s on 16 vCPUs (AMD EPYC).", "DD-RSH-CAM single point, with a search for lower states, in our DFT code (128 atoms): 286 s on 8 vCPUs (Intel Xeon).", "DD-RSH-CAM relaxation, with a search for lower states, in our DFT code, 4 runs (128 to 129 atoms): 183 to 606 s each on 8 vCPUs (AMD EPYC, Intel Xeon).", "DD-RSH-CAM band edges of the host in our DFT code (2 atoms): 8 s on 16 vCPUs (AMD EPYC).", "HSE06 relaxation, with a search for lower states, in our DFT code, 3 runs (129 atoms): 15 to 18 s each on one H100.", "HSE06 single point, with a search for lower states, in our DFT code (129 atoms): 15 s on one H100.", "DD-RSH-CAM relaxation, with a search for lower states, in our DFT code, 3 runs (129 atoms): 21 to 24 s each on one H100.", "DD-RSH-CAM single point, with a search for lower states, in our DFT code (129 atoms): 27 s on one H100.", "HSE06 single point of a reference in our DFT code (1 atoms): 16 s on 8 vCPUs (AMD EPYC).", "r²SCAN single point, with a search for lower states, in our DFT code, 3 runs (128 to 129 atoms): 41 to 142 s each on 8 vCPUs (AMD EPYC, AMD EPYC 9755, Intel Xeon).", "r²SCAN single point of a reference in our DFT code (1 atoms): 2 s on 8 vCPUs (AMD EPYC).", "G₀W₀ of the host in our DFT code (2 atoms): 7 s on 16 vCPUs (AMD EPYC).", "G₀W₀ of a doped supercell in our DFT code, 2 runs (129 atoms): 41 to 91 s each on 16 vCPUs (AMD EPYC, AMD EPYC 9755)."]}